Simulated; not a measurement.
{"formula": "W2Co3Ir3", "space_group": "Pm", "property": "Mössbauer parameters", "of": {"nucleus": "193Ir"}, "method": {"name": "r²SCAN", "program": "dft", "known_error": "These runs use the DFT code's usual PAW data, as the ground state did."}, "notes": ["The hyperfine field rests on the calculated magnetic order, leaves out its orbital and dipolar parts, which can be as large, and isn't given as a value. It has hardly been tested at this nucleus, and may be several times off.", "Spin–orbit coupling is left out, which can move the gradients at and beside W and Ir. In our tests it moved some heavy elements' by next to nothing, and Bi's in Bi₂Se₃ by over half.", "The gradients are those of the magnetic state, whose order, uneven filling of the orbitals or slight distortion can give a site a gradient or an asymmetry that the structure's symmetry forbids.", "The remaining notes are on the crystal's structure and ground state.", "r²SCAN puts the magnetic metals Cr, Fe and Co too low in energy beside many of their compounds, so one that has been made can seem unstable, most of all where that element is among its competing phases.", "r²SCAN can give a metal moments that are too large, or that the real one lacks, and can choose the wrong order."], "caution": "The crystal's structure or ground state is in some doubt; see the notes after the results.", "values": {"sites": {"Ir1": {"isomer_shift_mm_per_s": 1.08, "quadrupole_splitting_mm_per_s": -1.46, "Vzz_1e21_V_per_m2": -9.25, "asymmetry": 0.36, "Vzz_axis": "along b", "contact_hyperfine_field_T": null}, "Ir2": {"isomer_shift_mm_per_s": 1.1, "quadrupole_splitting_mm_per_s": 1.19, "Vzz_1e21_V_per_m2": 7.38, "asymmetry": 0.55, "Vzz_axis": "towards a neighbouring Co", "contact_hyperfine_field_T": null}, "Ir3": {"isomer_shift_mm_per_s": 1.2, "quadrupole_splitting_mm_per_s": 1.58, "Vzz_1e21_V_per_m2": 10.0, "asymmetry": 0.38, "Vzz_axis": "at 29° to its shortest bond (to W)", "contact_hyperfine_field_T": null}}, "mean_isomer_shift_mm_per_s": 1.13}, "structure": {"cell": {"a": 5.32, "b": 4.275, "c": 5.335, "beta": 119.46}, "sites": [["W", "1a", 0, 0, 0], ["W", "1b", 0.3229, 0.5, 0.6617], ["Co", "1a", 0.4804, 0, 0.9881], ["Co", "1a", 0.991, 0, 0.496], ["Co", "1b", 0.328, 0.5, 0.1523], ["Ir", "1a", 0.4844, 0, 0.4819], ["Ir", "1b", 0.82, 0.5, 0.1598], ["Ir", "1b", 0.8375, 0.5, 0.6591]], "relaxed_in": "r²SCAN", "starting_structure": "a calculated one from the Open Quantum Materials Database"}, "ground_state": {"method": "r²SCAN", "program": "dft", "energy_above_hull_meV_per_atom": 50, "magnetic_order": "antiferromagnetic", "kind_of_order_is_decided_in_this_method": false}, "notes_on_the_results": {"notes": ["The parameters are for atoms at rest. Velocities are for the γ ray of 73 keV. The splitting has the sign of eQVzz, for the ground level's tabulated quadrupole moment Q of +751 mb (Stone, IAEA, INDC(NDS)-0833, 2021). A site's number counts its element's sites in the structure's order.", "At Ir1 the calculation gives a contact hyperfine field of size 21.1 T.", "At Ir2 the calculation gives a contact hyperfine field of size 16.2 T.", "At Ir3 the calculation gives a contact hyperfine field of size 9.0 T.", "By Löwdin's projections in the DFT code, Ir1's d orbitals hold 7.94 electrons, and dxy + dx²−y² − (dxz + dyz)/2 − dz² is +0.02, with z along the axis of Vzz; Ir2's d orbitals hold 7.94 electrons, and dxy + dx²−y² − (dxz + dyz)/2 − dz² is −0.01, with z along the axis of Vzz; Ir3's d orbitals hold 7.90 electrons, and dxy + dx²−y² − (dxz + dyz)/2 − dz² is +0.01, with z along the axis of Vzz. These counts move charge from anions to cations, so they compare only between sites with like neighbours, and to about 0.03 electron. A positive imbalance makes Vzz more positive, but uneven p orbitals, which aren't counted, often outweigh it.", "The isomer shift is against Ir metal, from the density at the nucleus by a straight line that is fitted to the measured shifts of 7 sites. So few sites make the known error itself unsure, and five of them are complex ions, which we calculated in salts of our own choice.", "The remaining notes are on the crystal's structure and ground state.", "The magnetic order is undecided, since the lowest states are too close to rank with confidence."]}, "run_times": {"this_property": ["r²SCAN single point with electric field gradients (16 atoms, 880 k-points, spin-polarised): 4.7 min on 16 vCPUs (Intel Xeon).", "r²SCAN single point with electric field gradients on a coarser k-mesh as a check (16 atoms, 420 k-points, spin-polarised): 2.2 min on 16 vCPUs (Intel Xeon).", "r²SCAN single point (16 atoms, 420 k-points, spin-polarised): 2.2 min on 16 vCPUs (AMD EPYC).", "Together these used 2.4 vCPU-hours."]}}